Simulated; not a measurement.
{"material": "Al on AlAs(001)", "family": "semiconductors under one contact", "design": {"semiconductor": "AlAs", "face": "(001)", "contact": "Al"}, "name": "Al on AlAs(001)", "semiconductor": "AlAs", "semiconductor_face": "(001)", "contact": "Al", "contact_structure": "fcc", "contact_space_group": "Fm-3m", "spin": "none, so any magnetic order is left out", "terminating_element": null, "segregated_element": null, "method": "Periodic cells of alternating semiconductor and contact, each with two interfaces and its own orientation of the contact, which takes the strain. The learned potential PET-MAD chose each cell's endings and arrangement. Our DFT code then relaxed all but the semiconductor's middle in r²SCAN (PAW, 480 eV). A barrier joins r²SCAN's Fermi level to the bulk's HSE06 band edges through the electrostatic potential in that middle, with spin–orbit coupling in the valence edge. It and the interface energy are means of the cell's two interfaces. The interface energy is against the bulk semiconductor and the strained contact, whose strain energy is the learned potential's, at the chemical potentials given, and against the pure element for any added atoms. A relaxation has settled once its forces are under 0.12 eV/Å and the next step promises under 0.03 eV, or once they are under 0.35 eV/Å and two steps have gained under 0.03 eV.", "check_against_measurements": {"summary": "The calculated electron barriers were compared with 84 published values, for cleanly laid metals and a few silicides on 16 semiconductors, and their difference between two semiconductors under one contact was 0.42 eV off (root mean square), or 0.38 eV without two partly finished cases. Diamond, SiC, GaN and ZnO were then set aside, as their barriers had been 0.6 to 1.2 eV off in separate checks of changing the contact, and on the other eleven it was 0.30 eV off, against 0.58 eV for predicting none, with barriers that were 0.16 eV too low on average, and nearly 0.4 eV on ZnS, ZnTe and CdTe. The difference between two contacts on one III–V crystal was worse than predicting none, and so was that between two nitrides or other such compounds on Si or Ge. On Ge, counting a later comparison, six of the seven contacts that were calculated under 0.35 eV measure 0.49 to 0.60. The ordered alloys, InAs, GaSb, AlSb, AlP, BP, BAs, BeTe, CdSe, the polar faces of CdS, compound contacts on any of these but Si and Ge, hole barriers, interface energies and the effect of changing the face are unchecked.", "properties": {"electron barrier": {"bar": "missed, with an error in a change of 0.42 eV, against a bar of 0.40 and 1.50 for predicting no change, once two partly finished cases are counted", "least_change_taken_as_resolved": "0.45 eV"}}, "failed": {"a barrier's change between two contacts on one III–V crystal": "an error in a change of 0.22 eV, against a bar of 0.40 and 0.17 for predicting no change", "a barrier's change between two nitrides or other such compounds on Si or Ge": "an error in a change of 0.36 eV, against a bar of 0.40 and 0.26 for predicting no change"}}, "notes": ["arsenic's chemical potential is against its layers as r²SCAN relaxed them, which lie much further apart than in grey arsenic", "every interface is clean and at 0 K; the search lets the outer 3 to 4 Å of each crystal mix, which for a reactive metal can take up most or all of the contact, as that may be only 11 Å thick", "the search is short and can miss the lowest arrangement, and the barriers have no image lowering or band bending", "the k-mesh is shifted to leave out the zone's centre, so states at a band's very edge aren't sampled; a negative barrier means that the Fermi level lies in the band, and its size is rough", "VASP supplied the band edges' small steps from the k-mesh to the true extrema, and the spin–orbit shift"], "electron_barrier_eV": 0.86, "hole_barrier_eV": 1.13, "hse06_band_gap_eV": 1.99, "interface_energy_J_per_m2": 0.97, "values_are": "means over the cells", "cells_without_a_result": 0, "barrier_standard_error_eV": 0.07, "barrier_standard_error_is": "from the 0.14 eV by which such a contact's cells usually scatter", "chemical_potentials_against_the_elements_eV": {"Al": 0.0, "As": -1.25}, "cells": [{"contact_face": "(100)", "contact_strains_percent": [0.5, 0.5], "area_angstrom2": 64.4, "formula": "Al88As28", "electron_barrier_eV": 0.95, "hole_barrier_eV": 1.04, "interface_energy_J_per_m2": 0.88, "k_mesh": [4, 4, 1], "largest_force_eV_per_angstrom": 0.032, "relaxation_settled": true, "thickest_mixed_layer_angstrom": 0.0, "contact_atoms": 56, "contact_atoms_over_3.6_angstrom_from_the_semiconductors": 40, "structure_from_the_learned_potential": {"lattice_angstrom": [[8.028, 0.0, 0.0], [0.0, 8.028, 0.0], [4.012, 4.017, 35.917]], "species": ["Al", "Al", "Al", "Al", "Al", "Al", "Al", "Al", "Al", "Al", "Al", "Al", "Al", "Al", "Al", "Al", "Al", "Al", "Al", "Al", "As", "As", "As", "As", "Al", "Al", "Al", "Al", "As", "As", "As", "As", "Al", "Al", "Al", "Al", "As", "As", "As", "As", "Al", "Al", "Al", "Al", "As", "As", "As", "As", "Al", "Al", "Al", "Al", "As", "As", "As", "As", "Al", "Al", "Al", "Al", "As", "As", "As", "As", "Al", "Al", "Al", "Al", "As", "As", "As", "As", "Al", "Al", "Al", "Al", "Al", "Al", "Al", "Al", "Al", "Al", "Al", "Al", "Al", "Al", "Al", "Al", "Al", "Al", "Al", "Al", "Al", "Al", "Al", "Al", "Al", "Al", "Al", "Al", "Al", "Al", "Al", "Al", "Al", "Al", "Al", "Al", "Al", "Al", "Al", "Al", "Al", "Al", "Al", "Al"], "cartesian_positions_angstrom": [[2.0, 6.028, -14.002], [6.014, 6.028, -14.002], [2.0, 2.014, -14.002], [6.014, 2.014, -14.002], [4.007, 0.01, -13.935], [8.02, 4.023, -13.935], [8.02, 0.01, -13.935], [4.007, 4.023, -13.935], [2.001, 4.02, -12.05], [6.014, 4.02, -12.05], [2.001, 0.006, -12.05], [6.014, 0.006, -12.05], [8.021, 6.029, -11.895], [4.008, 6.029, -11.895], [8.021, 2.016, -11.895], [4.008, 2.016, -11.895], [2.0, 6.02, -10.037], [2.0, 2.006, -10.038], [6.013, 2.006, -10.037], [6.013, 6.02, -10.037], [6.02, 4.012, -8.538], [2.007, 4.012, -8.538], [2.007, 8.026, -8.538], [6.02, 8.026, -8.538], [4.013, 4.014, -7.102], [8.027, 4.014, -7.102], [4.013, -0.0, -7.102], [8.027, 8.027, -7.102], [4.014, 6.02, -5.689], [4.014, 2.006, -5.689], [8.028, 6.02, -5.689], [8.028, 2.006, -5.689], [6.021, 2.007, -4.257], [6.021, 6.021, -4.257], [2.007, 2.007, -4.257], [2.007, 6.021, -4.257], [6.021, 4.014, -2.838], [6.021, 0.0, -2.838], [2.007, 4.014, -2.838], [2.007, 0.0, -2.838], [0.0, 0.0, -1.419], [0.0, 4.014, -1.419], [4.014, 0.0, -1.419], [4.014, 4.014, -1.419], [0.0, 2.007, 0.0], [0.0, 6.021, 0.0], [4.014, 2.007, 0.0], [4.014, 6.021, 0.0], [2.007, 6.021, 1.419], [2.007, 2.007, 1.419], [6.021, 6.021, 1.419], [6.021, 2.007, 1.419], [2.007, 0.0, 2.838], [2.007, 4.014, 2.838], [6.021, 0.0, 2.838], [6.021, 4.014, 2.838], [4.014, 4.014, 4.257], [4.014, 0.0, 4.257], [8.028, 4.014, 4.257], [8.028, 0.0, 4.257], [4.014, 6.02, 5.689], [4.014, 2.006, 5.689], [8.028, 6.02, 5.689], [8.028, 2.006, 5.689], [2.007, 2.008, 7.102], [2.007, 6.022, 7.102], [6.021, 6.022, 7.102], [6.021, 2.008, 7.102], [2.007, 4.015, 8.538], [2.007, 8.029, 8.538], [6.021, 4.015, 8.538], [6.021, 8.029, 8.538], [4.013, 4.013, 10.034], [8.027, 4.013, 10.034], [4.013, 8.027, 10.034], [8.027, 8.027, 10.034], [8.019, 2.01, 11.892], [8.019, 6.023, 11.892], [4.005, 2.01, 11.892], [4.005, 6.023, 11.892], [2.0, 4.019, 12.045], [6.014, 4.019, 12.045], [6.014, 0.005, 12.045], [2.0, 0.005, 12.045], [6.012, 2.017, 13.933], [6.012, 6.031, 13.933], [1.999, 6.031, 13.933], [1.999, 2.017, 13.933], [8.02, 0.01, 13.999], [8.02, 4.024, 13.999], [4.006, 4.024, 13.999], [4.006, 0.01, 13.999], [4.006, 2.016, 15.96], [1.999, 0.01, 15.968], [4.006, 6.03, 15.96], [1.999, 4.024, 15.968], [8.02, 2.016, 15.96], [6.013, 0.01, 15.968], [8.02, 6.03, 15.96], [6.013, 4.024, 15.968], [1.998, 2.017, 17.94], [8.018, 0.01, 17.976], [1.998, 6.031, 17.94], [8.018, 4.024, 17.976], [6.011, 2.017, 17.94], [4.005, 0.01, 17.976], [6.012, 6.031, 17.94], [4.005, 4.024, 17.976], [8.018, 2.017, 19.957], [6.012, 0.01, 19.946], [8.018, 6.031, 19.957], [6.012, 4.023, 19.946], [4.005, 2.017, 19.957], [1.998, 0.01, 19.946], [4.005, 6.031, 19.957], [1.998, 4.023, 19.946]]}, "structure_relaxed_in_r2scan": {"lattice_angstrom": [[8.028, 0.0, 0.0], [0.0, 8.028, 0.0], [4.009, 4.017, 36.207]], "species": ["Al", "Al", "Al", "Al", "Al", "Al", "Al", "Al", "Al", "Al", "Al", "Al", "Al", "Al", "Al", "Al", "Al", "Al", "Al", "Al", "As", "As", "As", "As", "Al", "Al", "Al", "Al", "As", "As", "As", "As", "Al", "Al", "Al", "Al", "As", "As", "As", "As", "Al", "Al", "Al", "Al", "As", "As", "As", "As", "Al", "Al", "Al", "Al", "As", "As", "As", "As", "Al", "Al", "Al", "Al", "As", "As", "As", "As", "Al", "Al", "Al", "Al", "As", "As", "As", "As", "Al", "Al", "Al", "Al", "Al", "Al", "Al", "Al", "Al", "Al", "Al", "Al", "Al", "Al", "Al", "Al", "Al", "Al", "Al", "Al", "Al", "Al", "Al", "Al", "Al", "Al", "Al", "Al", "Al", "Al", "Al", "Al", "Al", "Al", "Al", "Al", "Al", "Al", "Al", "Al", "Al", "Al", "Al", "Al"], "cartesian_positions_angstrom": [[2.002, 6.026, -14.065], [6.016, 6.026, -14.065], [2.002, 2.012, -14.065], [6.016, 2.012, -14.065], [4.009, 0.005, -14.011], [8.023, 4.019, -14.011], [8.023, 0.005, -14.011], [4.009, 4.019, -14.011], [2.002, 4.019, -12.054], [6.016, 4.019, -12.054], [2.002, 0.005, -12.054], [6.016, 0.005, -12.054], [8.024, 6.025, -11.918], [4.01, 6.025, -11.918], [8.024, 2.012, -11.918], [4.01, 2.012, -11.918], [2.004, 6.023, -10.025], [2.004, 2.01, -10.025], [6.018, 2.01, -10.025], [6.018, 6.023, -10.025], [6.019, 4.016, -8.526], [2.005, 4.016, -8.526], [2.005, 8.03, -8.526], [6.019, 8.03, -8.526], [4.012, 4.015, -7.092], [8.026, 4.015, -7.092], [4.012, 0.001, -7.092], [8.026, 8.029, -7.092], [4.013, 6.022, -5.676], [4.013, 2.008, -5.676], [8.027, 6.022, -5.676], [8.027, 2.008, -5.676], [6.021, 2.007, -4.257], [6.021, 6.021, -4.257], [2.007, 2.007, -4.257], [2.007, 6.021, -4.257], [6.021, 4.014, -2.838], [6.021, 0.0, -2.838], [2.007, 4.014, -2.838], [2.007, 0.0, -2.838], [0.0, 0.0, -1.419], [0.0, 4.014, -1.419], [4.014, 0.0, -1.419], [4.014, 4.014, -1.419], [0.0, 2.007, 0.0], [0.0, 6.021, 0.0], [4.014, 2.007, 0.0], [4.014, 6.021, 0.0], [2.007, 6.021, 1.419], [2.007, 2.007, 1.419], [6.021, 6.021, 1.419], [6.021, 2.007, 1.419], [2.007, 0.0, 2.838], [2.007, 4.014, 2.838], [6.021, 0.0, 2.838], [6.021, 4.014, 2.838], [4.014, 4.014, 4.257], [4.014, 0.0, 4.257], [8.028, 4.014, 4.257], [8.028, 0.0, 4.257], [4.011, 6.021, 5.667], [4.011, 2.007, 5.667], [8.025, 6.021, 5.667], [8.025, 2.007, 5.667], [2.004, 2.009, 7.075], [2.004, 6.023, 7.075], [6.018, 6.023, 7.075], [6.018, 2.009, 7.075], [2.002, 4.016, 8.5], [2.002, 8.03, 8.5], [6.015, 4.016, 8.5], [6.015, 8.03, 8.5], [4.008, 4.018, 9.992], [8.022, 4.018, 9.992], [4.008, 8.031, 9.992], [8.022, 8.031, 9.992], [8.019, 2.012, 11.871], [8.019, 6.026, 11.871], [4.006, 2.012, 11.871], [4.006, 6.026, 11.871], [1.999, 4.019, 12.004], [6.012, 4.019, 12.004], [6.012, 0.006, 12.004], [1.999, 0.006, 12.004], [6.012, 2.013, 13.955], [6.012, 6.027, 13.955], [1.998, 6.027, 13.955], [1.998, 2.013, 13.955], [8.019, 0.007, 14.012], [8.019, 4.02, 14.012], [4.005, 4.02, 14.012], [4.005, 0.007, 14.012], [4.004, 2.014, 15.988], [1.998, 0.007, 16.005], [4.004, 6.027, 15.988], [1.998, 4.02, 16.005], [8.018, 2.014, 15.988], [6.011, 0.007, 16.005], [8.018, 6.027, 15.988], [6.011, 4.02, 16.005], [1.997, 2.014, 18.067], [8.018, 0.007, 18.088], [1.997, 6.028, 18.067], [8.018, 4.021, 18.088], [6.011, 2.014, 18.067], [4.004, 0.007, 18.088], [6.011, 6.028, 18.067], [4.004, 4.021, 18.088], [8.018, 2.015, 20.164], [6.011, 0.007, 20.147], [8.018, 6.028, 20.164], [6.011, 4.021, 20.147], [4.004, 2.015, 20.164], [1.997, 0.007, 20.147], [4.004, 6.028, 20.164], [1.997, 4.021, 20.147]]}}, {"contact_face": "(100)", "contact_strains_percent": [0.5, 0.5], "area_angstrom2": 80.6, "formula": "Al110As35", "electron_barrier_eV": 0.85, "hole_barrier_eV": 1.15, "interface_energy_J_per_m2": 1.03, "k_mesh": [4, 4, 1], "largest_force_eV_per_angstrom": 0.052, "relaxation_settled": true, "thickest_mixed_layer_angstrom": 0.0, "contact_atoms": 70, "contact_atoms_over_3.6_angstrom_from_the_semiconductors": 50, "structure_from_the_learned_potential": {"lattice_angstrom": [[4.014, 8.028, 0.0], [-8.028, 4.014, 0.0], [-1.997, -0.02, 36.118]], "species": ["Al", "Al", "Al", "Al", "Al", "Al", "Al", "Al", "Al", "Al", "Al", "Al", "Al", "Al", "Al", "Al", "Al", "Al", "Al", "Al", "Al", "Al", "Al", "Al", "Al", "As", "As", "As", "As", "As", "Al", "Al", "Al", "Al", "Al", "As", "As", "As", "As", "As", "Al", "Al", "Al", "Al", "Al", "As", "As", "As", "As", "As", "Al", "Al", "Al", "Al", "Al", "As", "As", "As", "As", "As", "Al", "Al", "Al", "Al", "Al", "As", "As", "As", "As", "As", "Al", "Al", "Al", "Al", "Al", "As", "As", "As", "As", "As", "Al", "Al", "Al", "Al", "Al", "As", "As", "As", "As", "As", "Al", "Al", "Al", "Al", "Al", "Al", "Al", "Al", "Al", "Al", "Al", "Al", "Al", "Al", "Al", "Al", "Al", "Al", "Al", "Al", "Al", "Al", "Al", "Al", "Al", "Al", "Al", "Al", "Al", "Al", "Al", "Al", "Al", "Al", "Al", "Al", "Al", "Al", "Al", "Al", "Al", "Al", "Al", "Al", "Al", "Al", "Al", "Al", "Al", "Al", "Al", "Al", "Al", "Al", "Al"], "cartesian_positions_angstrom": [[-7.455, 4.298, -14.102], [-3.885, 9.444, -14.107], [-4.159, 6.665, -14.098], [-4.586, 3.786, -14.069], [1.046, 3.054, -14.066], [1.384, 5.858, -14.062], [-1.397, 6.255, -14.058], [-1.04, 9.053, -14.05], [-1.793, 3.415, -14.014], [1.774, 8.694, -14.008], [-2.352, 10.673, -12.252], [-5.695, 5.446, -12.223], [-2.948, 5.049, -12.108], [2.941, 7.05, -12.106], [-0.137, 4.614, -12.075], [0.13, 7.489, -12.048], [-0.507, 1.828, -12.024], [-5.374, 8.257, -12.006], [-2.661, 7.861, -12.001], [-3.479, 2.236, -11.914], [1.475, 6.021, -10.04], [-1.473, 6.032, -10.043], [-1.429, 10.025, -9.941], [-6.737, 6.004, -9.902], [-1.827, 2.007, -9.77], [1.932, 4.014, -8.592], [-6.031, 4.004, -8.569], [-1.935, 8.018, -8.576], [-1.986, 4.098, -8.497], [1.988, 7.953, -8.491], [-4.023, 8.024, -7.198], [-4.034, 4.084, -7.118], [-4.002, 11.959, -7.101], [-0.005, 4.013, -7.05], [0.008, 8.044, -7.045], [-0.004, 10.084, -5.693], [-4.014, 6.065, -5.701], [-4.015, 9.976, -5.692], [0.004, 1.963, -5.696], [0.002, 6.026, -5.656], [2.007, 6.021, -4.257], [-2.007, 2.007, -4.257], [-2.007, 6.021, -4.257], [-2.007, 10.034, -4.257], [-6.021, 6.021, -4.257], [2.007, 8.028, -2.838], [-2.007, 4.014, -2.838], [-2.007, 8.028, -2.838], [-6.021, 4.014, -2.838], [2.007, 4.014, -2.838], [-4.014, 8.028, -1.419], [4.014, 8.028, -1.419], [0.0, 4.014, -1.419], [0.0, 8.028, -1.419], [-4.014, 4.014, -1.419], [-4.014, 10.034, 0.0], [0.0, 2.007, 0.0], [0.0, 6.021, 0.0], [-4.014, 2.007, 0.0], [-4.014, 6.021, 0.0], [-2.007, 6.021, 1.419], [-2.007, 10.034, 1.419], [-6.021, 6.021, 1.419], [2.007, 6.021, 1.419], [-2.007, 2.007, 1.419], [-2.007, 8.028, 2.838], [-6.021, 4.014, 2.838], [2.007, 4.014, 2.838], [2.007, 8.028, 2.838], [-2.007, 4.014, 2.838], [0.0, 4.014, 4.257], [0.0, 8.028, 4.257], [-4.014, 4.014, 4.257], [-4.014, 8.028, 4.257], [0.0, 0.0, 4.257], [-0.044, 6.02, 5.702], [-4.02, 2.008, 5.656], [-3.958, 6.019, 5.693], [-4.062, 10.03, 5.693], [0.044, 2.01, 5.696], [-2.022, 10.045, 7.047], [-2.007, 2.003, 7.048], [-5.939, 6.031, 7.102], [1.938, 6.004, 7.118], [-2.004, 6.013, 7.195], [-5.946, 3.995, 8.495], [1.921, 8.05, 8.499], [-6.018, 8.016, 8.569], [-1.995, 8.098, 8.576], [-2.01, 3.94, 8.592], [-0.004, 0.198, 9.769], [0.009, 3.3, 9.903], [-4.01, 8.594, 9.928], [-4.013, 3.485, 10.044], [-0.011, 8.566, 10.05], [-4.21, 10.575, 11.906], [-2.208, 4.661, 12.0], [-1.806, 7.376, 12.017], [0.21, 1.504, 12.024], [-1.441, 10.165, 12.055], [-2.58, 1.877, 12.067], [1.002, 7.094, 12.105], [-5.014, 4.955, 12.111], [0.602, 4.345, 12.219], [-4.623, 7.698, 12.258], [-6.655, 3.79, 14.012], [2.637, 8.254, 14.012], [-3.001, 9.008, 14.056], [-0.2, 8.653, 14.062], [-1.017, 3.063, 14.068], [-3.818, 3.403, 14.065], [2.265, 5.464, 14.069], [-0.61, 5.887, 14.101], [-3.392, 6.16, 14.108], [-6.274, 6.606, 14.104], [-1.405, 10.262, 16.055], [-1.814, 7.451, 16.086], [-2.194, 4.608, 16.091], [-2.606, 1.794, 16.054], [-4.206, 10.649, 16.059], [-4.615, 7.828, 16.056], [-5.016, 5.016, 16.067], [1.005, 7.038, 16.062], [0.608, 4.238, 16.06], [0.192, 1.407, 16.063], [-3.011, 9.047, 18.061], [-3.409, 6.228, 18.074], [-3.81, 3.416, 18.056], [-0.2, 8.644, 18.056], [2.209, 5.433, 18.045], [-6.216, 6.628, 18.045], [-6.619, 3.818, 18.068], [-0.603, 5.833, 18.074], [-0.997, 3.011, 18.06], [2.609, 8.238, 18.068], [-4.596, 7.843, 20.037], [-5.011, 5.022, 20.059], [-1.398, 10.233, 20.063], [-1.784, 7.437, 20.071], [0.592, 4.216, 20.03], [0.22, 1.409, 20.057], [-4.217, 10.647, 20.061], [-2.225, 4.624, 20.072], [-2.609, 1.828, 20.058], [1.001, 7.038, 20.055]]}, "structure_relaxed_in_r2scan": {"lattice_angstrom": [[4.014, 8.028, 0.0], [-8.028, 4.014, 0.0], [-2.011, -0.028, 36.087]], "species": ["Al", "Al", "Al", "Al", "Al", "Al", "Al", "Al", "Al", "Al", "Al", "Al", "Al", "Al", "Al", "Al", "Al", "Al", "Al", "Al", "Al", "Al", "Al", "Al", "Al", "As", "As", "As", "As", "As", "Al", "Al", "Al", "Al", "Al", "As", "As", "As", "As", "As", "Al", "Al", "Al", "Al", "Al", "As", "As", "As", "As", "As", "Al", "Al", "Al", "Al", "Al", "As", "As", "As", "As", "As", "Al", "Al", "Al", "Al", "Al", "As", "As", "As", "As", "As", "Al", "Al", "Al", "Al", "Al", "As", "As", "As", "As", "As", "Al", "Al", "Al", "Al", "Al", "As", "As", "As", "As", "As", "Al", "Al", "Al", "Al", "Al", "Al", "Al", "Al", "Al", "Al", "Al", "Al", "Al", "Al", "Al", "Al", "Al", "Al", "Al", "Al", "Al", "Al", "Al", "Al", "Al", "Al", "Al", "Al", "Al", "Al", "Al", "Al", "Al", "Al", "Al", "Al", "Al", "Al", "Al", "Al", "Al", "Al", "Al", "Al", "Al", "Al", "Al", "Al", "Al", "Al", "Al", "Al", "Al", "Al", "Al"], "cartesian_positions_angstrom": [[-7.459, 4.292, -14.067], [-3.866, 9.466, -14.097], [-4.167, 6.66, -14.084], [-4.584, 3.806, -14.053], [1.026, 3.057, -14.064], [1.393, 5.87, -14.069], [-1.399, 6.246, -14.064], [-1.024, 9.055, -14.057], [-1.79, 3.415, -13.993], [1.781, 8.692, -13.985], [-2.31, 10.667, -12.236], [-5.725, 5.456, -12.219], [-2.97, 5.066, -12.112], [2.961, 7.037, -12.111], [-0.157, 4.635, -12.065], [0.151, 7.462, -12.047], [-0.529, 1.843, -11.99], [-5.404, 8.268, -12.091], [-2.629, 7.866, -12.082], [-3.463, 2.225, -11.943], [1.494, 5.998, -10.059], [-1.495, 6.051, -10.055], [-1.415, 10.023, -9.912], [-6.69, 6.0, -9.886], [-1.932, 2.004, -9.757], [1.934, 4.018, -8.578], [-6.024, 4.001, -8.544], [-1.942, 8.014, -8.563], [-1.98, 4.107, -8.493], [1.987, 7.933, -8.488], [-4.022, 8.022, -7.183], [-4.022, 4.08, -7.108], [-4.004, 11.963, -7.097], [-0.003, 4.009, -7.048], [0.007, 8.038, -7.048], [-0.001, 10.078, -5.685], [-4.014, 6.062, -5.688], [-4.016, 9.981, -5.683], [0.001, 1.963, -5.686], [0.001, 6.023, -5.646], [2.007, 6.021, -4.257], [-2.007, 2.007, -4.257], [-2.007, 6.021, -4.257], [-2.007, 10.034, -4.257], [-6.021, 6.021, -4.257], [2.007, 8.028, -2.838], [-2.007, 4.014, -2.838], [-2.007, 8.028, -2.838], [-6.021, 4.014, -2.838], [2.007, 4.014, -2.838], [-4.014, 8.028, -1.419], [4.014, 8.028, -1.419], [0.0, 4.014, -1.419], [0.0, 8.028, -1.419], [-4.014, 4.014, -1.419], [-4.014, 10.034, 0.0], [0.0, 2.007, 0.0], [0.0, 6.021, 0.0], [-4.014, 2.007, 0.0], [-4.014, 6.021, 0.0], [-2.007, 6.021, 1.419], [-2.007, 10.034, 1.419], [-6.021, 6.021, 1.419], [2.007, 6.021, 1.419], [-2.007, 2.007, 1.419], [-2.007, 8.028, 2.838], [-6.021, 4.014, 2.838], [2.007, 4.014, 2.838], [2.007, 8.028, 2.838], [-2.007, 4.014, 2.838], [0.0, 4.014, 4.257], [0.0, 8.028, 4.257], [-4.014, 4.014, 4.257], [-4.014, 8.028, 4.257], [0.0, 0.0, 4.257], [-0.039, 6.022, 5.688], [-4.018, 2.009, 5.646], [-3.965, 6.02, 5.684], [-4.061, 10.036, 5.685], [0.046, 2.008, 5.686], [-2.022, 10.048, 7.047], [-2.002, 2.006, 7.044], [-5.944, 6.032, 7.105], [1.94, 6.017, 7.114], [-2.002, 6.019, 7.176], [-5.926, 3.996, 8.499], [1.91, 8.063, 8.499], [-6.015, 8.029, 8.553], [-1.997, 8.1, 8.557], [-2.009, 3.946, 8.565], [-0.0, 0.091, 9.766], [0.008, 3.362, 9.9], [-4.001, 8.608, 9.915], [-3.977, 3.525, 10.062], [-0.037, 8.528, 10.063], [-4.21, 10.602, 11.95], [-2.216, 4.63, 12.082], [-1.82, 7.423, 12.083], [0.201, 1.482, 12.002], [-1.425, 10.195, 12.06], [-2.605, 1.864, 12.069], [0.977, 7.092, 12.124], [-5.004, 4.967, 12.123], [0.604, 4.306, 12.231], [-4.628, 7.744, 12.248], [-6.654, 3.798, 14.007], [2.634, 8.259, 14.005], [-3.007, 9.028, 14.071], [-0.198, 8.654, 14.074], [-1.018, 3.034, 14.072], [-3.832, 3.402, 14.074], [2.243, 5.472, 14.071], [-0.618, 5.869, 14.078], [-3.412, 6.18, 14.087], [-6.262, 6.592, 14.086], [-1.403, 10.252, 16.066], [-1.82, 7.443, 16.078], [-2.206, 4.62, 16.077], [-2.62, 1.81, 16.063], [-4.206, 10.658, 16.066], [-4.63, 7.82, 16.067], [-5.024, 4.999, 16.067], [1.003, 7.06, 16.064], [0.609, 4.242, 16.067], [0.185, 1.402, 16.06], [-3.005, 9.038, 18.049], [-3.42, 6.226, 18.05], [-3.82, 3.419, 18.054], [-0.204, 8.644, 18.059], [2.209, 5.435, 18.039], [-6.231, 6.626, 18.039], [-6.616, 3.824, 18.049], [-0.604, 5.834, 18.053], [-1.015, 3.021, 18.049], [2.59, 8.239, 18.049], [-4.612, 7.845, 20.009], [-5.0, 5.013, 20.033], [-1.394, 10.242, 20.032], [-1.8, 7.442, 20.04], [0.591, 4.215, 20.011], [0.199, 1.405, 20.038], [-4.213, 10.654, 20.034], [-2.221, 4.618, 20.035], [-2.623, 1.816, 20.04], [0.979, 7.05, 20.03]]}}, {"contact_face": "(111)", "contact_strains_percent": [0.5, -3.3], "area_angstrom2": 80.6, "formula": "Al105As40", "electron_barrier_eV": 0.89, "hole_barrier_eV": 1.1, "interface_energy_J_per_m2": 0.98, "k_mesh": [6, 2, 1], "largest_force_eV_per_angstrom": 0.048, "relaxation_settled": true, "thickest_mixed_layer_angstrom": 0.0, "contact_atoms": 65, "contact_atoms_over_3.6_angstrom_from_the_semiconductors": 48, "structure_from_the_learned_potential": {"lattice_angstrom": [[4.014, 4.014, 0.0], [-12.041, 8.028, 0.0], [1.795, -0.403, 36.514]], "species": ["Al", "Al", "Al", "Al", "Al", "Al", "Al", "Al", "Al", "Al", "Al", "Al", "Al", "Al", "Al", "Al", "Al", "Al", "Al", "Al", "Al", "Al", "Al", "Al", "Al", "Al", "Al", "Al", "Al", "As", "As", "As", "As", "As", "Al", "Al", "Al", "Al", "Al", "As", "As", "As", "As", "As", "Al", "Al", "Al", "Al", "Al", "As", "As", "As", "As", "As", "Al", "Al", "Al", "Al", "Al", "As", "As", "As", "As", "As", "Al", "Al", "Al", "Al", "Al", "As", "As", "As", "As", "As", "Al", "Al", "Al", "Al", "Al", "As", "As", "As", "As", "As", "Al", "Al", "Al", "Al", "Al", "As", "As", "As", "As", "As", "Al", "Al", "Al", "Al", "Al", "As", "As", "As", "As", "As", "Al", "Al", "Al", "Al", "Al", "Al", "Al", "Al", "Al", "Al", "Al", "Al", "Al", "Al", "Al", "Al", "Al", "Al", "Al", "Al", "Al", "Al", "Al", "Al", "Al", "Al", "Al", "Al", "Al", "Al", "Al", "Al", "Al", "Al", "Al", "Al", "Al", "Al", "Al", "Al", "Al"], "cartesian_positions_angstrom": [[-4.536, 8.35, -14.607], [-3.886, 5.667, -14.562], [-1.861, 7.671, -14.56], [-1.193, 4.993, -14.513], [-7.873, 11.696, -14.495], [-7.217, 9.015, -14.511], [-3.207, 2.976, -14.486], [-9.223, 7.022, -14.511], [-6.547, 6.338, -14.497], [1.485, 4.321, -14.434], [-9.891, 9.687, -14.446], [-0.538, 2.324, -14.443], [-2.355, 6.119, -12.263], [-5.652, 9.475, -12.249], [-7.041, 4.778, -12.256], [-4.931, 6.839, -12.243], [-4.347, 4.143, -12.224], [-7.658, 7.446, -12.151], [-1.664, 3.441, -12.131], [-8.292, 10.157, -12.127], [-10.326, 8.161, -12.111], [0.275, 5.444, -12.11], [-0.987, 0.784, -12.092], [1.029, 2.785, -12.075], [-6.112, 6.038, -10.054], [-6.761, 10.044, -9.878], [-1.245, 6.024, -9.88], [-2.445, 1.968, -9.848], [-9.598, 10.049, -9.835], [-5.978, 4.03, -8.591], [-1.975, 4.041, -8.558], [-6.078, 8.026, -8.572], [-10.066, 7.998, -8.538], [2.025, 4.009, -8.455], [-4.014, 8.022, -7.169], [-3.993, 4.072, -7.114], [-8.049, 7.972, -7.095], [-0.007, 3.982, -7.078], [0.014, 0.03, -7.059], [0.002, 2.01, -5.643], [-8.029, 5.979, -5.69], [-8.03, 10.015, -5.7], [0.001, 6.039, -5.713], [-4.013, 6.054, -5.691], [-6.021, 10.034, -4.257], [-2.007, 6.021, -4.257], [-6.021, 6.021, -4.257], [-10.034, 10.034, -4.257], [-2.007, 2.007, -4.257], [-10.034, 8.028, -2.838], [-2.007, 8.028, -2.838], [-6.021, 8.028, -2.838], [2.007, 4.014, -2.838], [-2.007, 4.014, -2.838], [-4.014, 8.028, -1.419], [0.0, 4.014, -1.419], [-4.014, 4.014, -1.419], [-8.028, 8.028, -1.419], [4.014, 4.014, -1.419], [-8.028, 6.021, 0.0], [0.0, 6.021, 0.0], [-4.014, 6.021, 0.0], [-8.028, 10.034, 0.0], [0.0, 2.007, 0.0], [-2.007, 6.021, 1.419], [2.007, 2.007, 1.419], [-2.007, 2.007, 1.419], [-6.021, 6.021, 1.419], [-6.021, 10.034, 1.419], [-2.007, 8.028, 2.838], [2.007, 4.014, 2.838], [-2.007, 4.014, 2.838], [-6.021, 8.028, 2.838], [-10.034, 8.028, 2.838], [0.0, 4.014, 4.257], [-8.028, 8.028, 4.257], [4.014, 4.014, 4.257], [-4.014, 4.014, 4.257], [-4.014, 8.028, 4.257], [0.008, 6.019, 5.681], [-8.037, 10.039, 5.68], [0.006, 2.006, 5.689], [-4.018, 6.02, 5.685], [-8.025, 6.016, 5.676], [-6.024, 10.037, 7.075], [-2.002, 6.034, 7.088], [-2.0, 1.986, 7.105], [-6.028, 5.995, 7.103], [2.009, 2.032, 7.116], [-1.998, 4.018, 8.488], [-6.045, 8.026, 8.492], [-10.019, 8.024, 8.508], [-2.009, 8.012, 8.562], [2.017, 4.02, 8.589], [-8.028, 8.035, 9.93], [-4.072, 7.998, 9.924], [-3.962, 4.018, 9.936], [-0.049, 4.027, 9.962], [-11.978, 8.043, 9.969], [-8.043, 6.011, 11.336], [0.02, 6.047, 11.389], [0.039, 2.029, 11.408], [-8.019, 10.019, 11.394], [-4.06, 6.005, 11.387], [-2.024, 6.576, 12.681], [2.051, 2.687, 12.75], [-1.979, 1.423, 12.734], [-6.09, 5.363, 12.701], [-5.999, 9.97, 12.79], [3.301, 3.918, 14.974], [-2.718, 7.918, 14.934], [-5.386, 8.556, 14.939], [-7.391, 6.599, 14.964], [-8.076, 9.275, 14.975], [-2.052, 5.218, 14.975], [0.605, 4.54, 15.033], [-4.038, 3.231, 15.029], [-1.371, 2.598, 15.039], [-10.07, 7.309, 15.02], [-4.694, 5.922, 15.012], [1.273, 1.862, 15.147], [-6.504, 9.703, 17.285], [-3.842, 9.035, 17.31], [-8.523, 7.702, 17.36], [-5.852, 7.022, 17.291], [-3.161, 6.355, 17.316], [-0.504, 5.674, 17.326], [2.181, 5.009, 17.314], [-5.187, 4.346, 17.303], [-2.503, 3.665, 17.359], [0.173, 3.003, 17.413], [-9.178, 10.371, 17.355], [-11.212, 8.343, 17.42], [-6.97, 8.162, 19.655], [-4.31, 7.489, 19.656], [-8.983, 6.145, 19.668], [-6.303, 5.494, 19.642], [-3.637, 4.816, 19.644], [-0.946, 4.132, 19.697], [1.743, 3.46, 19.68], [-1.62, 6.815, 19.624], [-2.952, 2.12, 19.659], [-0.277, 1.452, 19.728], [-9.634, 8.823, 19.704], [-7.638, 10.818, 19.726]]}, "structure_relaxed_in_r2scan": {"lattice_angstrom": [[4.014, 4.014, 0.0], [-12.041, 8.028, 0.0], [1.874, -0.513, 36.479]], "species": ["Al", "Al", "Al", "Al", "Al", "Al", "Al", "Al", "Al", "Al", "Al", "Al", "Al", "Al", "Al", "Al", "Al", "Al", "Al", "Al", "Al", "Al", "Al", "Al", "Al", "Al", "Al", "Al", "Al", "As", "As", "As", "As", "As", "Al", "Al", "Al", "Al", "Al", "As", "As", "As", "As", "As", "Al", "Al", "Al", "Al", "Al", "As", "As", "As", "As", "As", "Al", "Al", "Al", "Al", "Al", "As", "As", "As", "As", "As", "Al", "Al", "Al", "Al", "Al", "As", "As", "As", "As", "As", "Al", "Al", "Al", "Al", "Al", "As", "As", "As", "As", "As", "Al", "Al", "Al", "Al", "Al", "As", "As", "As", "As", "As", "Al", "Al", "Al", "Al", "Al", "As", "As", "As", "As", "As", "Al", "Al", "Al", "Al", "Al", "Al", "Al", "Al", "Al", "Al", "Al", "Al", "Al", "Al", "Al", "Al", "Al", "Al", "Al", "Al", "Al", "Al", "Al", "Al", "Al", "Al", "Al", "Al", "Al", "Al", "Al", "Al", "Al", "Al", "Al", "Al", "Al", "Al", "Al", "Al", "Al"], "cartesian_positions_angstrom": [[-4.564, 8.38, -14.581], [-3.916, 5.675, -14.525], [-1.878, 7.71, -14.529], [-1.215, 5.005, -14.504], [-7.902, 11.704, -14.484], [-7.249, 9.044, -14.487], [-3.237, 3.001, -14.46], [-9.254, 7.049, -14.505], [-6.593, 6.374, -14.491], [1.466, 4.344, -14.447], [-9.928, 9.709, -14.449], [-0.574, 2.325, -14.438], [-2.36, 6.117, -12.281], [-5.619, 9.461, -12.263], [-7.023, 4.765, -12.226], [-4.938, 6.825, -12.257], [-4.34, 4.146, -12.126], [-7.631, 7.43, -12.094], [-1.661, 3.47, -12.139], [-8.286, 10.132, -12.122], [-10.3, 8.153, -12.102], [0.294, 5.442, -12.127], [-0.973, 0.78, -12.102], [1.035, 2.783, -12.108], [-6.106, 6.026, -10.023], [-6.723, 10.032, -9.88], [-1.253, 6.018, -9.882], [-2.423, 1.99, -9.862], [-9.591, 10.032, -9.846], [-5.973, 4.017, -8.573], [-1.963, 4.04, -8.541], [-6.051, 8.022, -8.554], [-10.048, 7.992, -8.533], [2.024, 4.008, -8.471], [-4.002, 8.018, -7.15], [-3.986, 4.068, -7.111], [-8.033, 7.972, -7.094], [0.004, 3.978, -7.074], [0.017, 0.031, -7.07], [0.002, 2.006, -5.639], [-8.025, 5.983, -5.68], [-8.03, 10.018, -5.697], [0.004, 6.036, -5.704], [-4.012, 6.047, -5.68], [-6.021, 10.034, -4.257], [-2.007, 6.021, -4.257], [-6.021, 6.021, -4.257], [-10.034, 10.034, -4.257], [-2.007, 2.007, -4.257], [-10.034, 8.028, -2.838], [-2.007, 8.028, -2.838], [-6.021, 8.028, -2.838], [2.007, 4.014, -2.838], [-2.007, 4.014, -2.838], [-4.014, 8.028, -1.419], [0.0, 4.014, -1.419], [-4.014, 4.014, -1.419], [-8.028, 8.028, -1.419], [4.014, 4.014, -1.419], [-8.028, 6.021, 0.0], [0.0, 6.021, 0.0], [-4.014, 6.021, 0.0], [-8.028, 10.034, 0.0], [0.0, 2.007, 0.0], [-2.007, 6.021, 1.419], [2.007, 2.007, 1.419], [-2.007, 2.007, 1.419], [-6.021, 6.021, 1.419], [-6.021, 10.034, 1.419], [-2.007, 8.028, 2.838], [2.007, 4.014, 2.838], [-2.007, 4.014, 2.838], [-6.021, 8.028, 2.838], [-10.034, 8.028, 2.838], [0.0, 4.014, 4.257], [-8.028, 8.028, 4.257], [4.014, 4.014, 4.257], [-4.014, 4.014, 4.257], [-4.014, 8.028, 4.257], [0.006, 6.022, 5.678], [-8.033, 10.04, 5.675], [0.01, 2.008, 5.684], [-4.018, 6.021, 5.68], [-8.023, 6.016, 5.673], [-6.02, 10.036, 7.081], [-2.004, 6.039, 7.095], [-1.999, 1.992, 7.104], [-6.025, 5.994, 7.107], [2.015, 2.037, 7.117], [-1.998, 4.021, 8.482], [-6.04, 8.024, 8.488], [-10.013, 8.031, 8.495], [-2.005, 8.017, 8.562], [2.019, 4.03, 8.576], [-8.025, 8.03, 9.926], [-4.07, 8.004, 9.932], [-3.955, 4.021, 9.942], [-0.047, 4.035, 9.956], [-11.972, 8.059, 9.957], [-8.047, 6.014, 11.342], [0.025, 6.046, 11.382], [0.047, 2.042, 11.389], [-8.006, 10.033, 11.359], [-4.047, 6.012, 11.386], [-2.014, 6.598, 12.688], [2.072, 2.676, 12.717], [-1.956, 1.427, 12.718], [-6.082, 5.392, 12.708], [-6.016, 9.981, 12.79], [3.267, 3.946, 14.939], [-2.73, 7.946, 14.954], [-5.423, 8.593, 14.968], [-7.42, 6.608, 14.962], [-8.114, 9.305, 14.954], [-2.059, 5.252, 15.016], [0.58, 4.576, 15.031], [-4.06, 3.27, 15.004], [-1.406, 2.632, 15.045], [-10.092, 7.333, 15.046], [-4.71, 5.971, 15.009], [1.25, 1.899, 15.112], [-6.507, 9.697, 17.303], [-3.839, 9.036, 17.308], [-8.53, 7.702, 17.361], [-5.859, 7.012, 17.289], [-3.174, 6.353, 17.327], [-0.505, 5.679, 17.319], [2.167, 4.977, 17.315], [-5.193, 4.346, 17.306], [-2.539, 3.666, 17.354], [0.154, 2.996, 17.402], [-9.177, 10.349, 17.329], [-11.226, 8.347, 17.384], [-6.954, 8.109, 19.652], [-4.294, 7.449, 19.655], [-8.968, 6.107, 19.641], [-6.297, 5.455, 19.633], [-3.627, 4.774, 19.656], [-0.942, 4.097, 19.677], [1.756, 3.423, 19.67], [-1.603, 6.77, 19.63], [-2.933, 2.093, 19.643], [-0.262, 1.413, 19.714], [-9.632, 8.788, 19.686], [-7.624, 10.795, 19.69]]}}, {"contact_face": "(110)", "contact_strains_percent": [0.5, -5.2], "area_angstrom2": 64.4, "formula": "Al83As32", "electron_barrier_eV": 0.76, "hole_barrier_eV": 1.23, "interface_energy_J_per_m2": 1.01, "k_mesh": [4, 4, 1], "largest_force_eV_per_angstrom": 0.061, "relaxation_settled": true, "thickest_mixed_layer_angstrom": 0.0, "contact_atoms": 51, "contact_atoms_over_3.6_angstrom_from_the_semiconductors": 40, "structure_from_the_learned_potential": {"lattice_angstrom": [[8.028, 0.0, 0.0], [0.0, 8.028, 0.0], [-4.0, -2.598, 36.523]], "species": ["Al", "Al", "Al", "Al", "Al", "Al", "Al", "Al", "Al", "Al", "Al", "Al", "Al", "Al", "Al", "As", "As", "As", "As", "Al", "Al", "Al", "Al", "As", "As", "As", "As", "Al", "Al", "Al", "Al", "As", "As", "As", "As", "Al", "Al", "Al", "Al", "As", "As", "As", "As", "Al", "Al", "Al", "Al", "As", "As", "As", "As", "Al", "Al", "Al", "Al", "As", "As", "As", "As", "Al", "Al", "Al", "Al", "As", "As", "As", "As", "Al", "Al", "Al", "Al", "As", "As", "As", "As", "Al", "Al", "Al", "Al", "Al", "Al", "Al", "Al", "Al", "Al", "Al", "Al", "Al", "Al", "Al", "Al", "Al", "Al", "Al", "Al", "Al", "Al", "Al", "Al", "Al", "Al", "Al", "Al", "Al", "Al", "Al", "Al", "Al", "Al", "Al", "Al", "Al", "Al", "Al", "Al"], "cartesian_positions_angstrom": [[8.03, 1.941, -15.83], [3.993, 1.941, -15.827], [3.978, 4.634, -15.722], [0.018, 4.635, -15.721], [0.021, 7.271, -15.716], [3.976, 7.271, -15.713], [6.015, 0.596, -14.457], [6.014, 3.263, -14.458], [1.998, 0.584, -14.443], [2.0, 3.314, -14.44], [6.013, 5.939, -14.352], [8.005, 4.022, -12.85], [4.021, 4.025, -12.852], [8.01, 8.013, -12.822], [4.017, 8.017, -12.824], [0.01, 6.011, -11.384], [4.005, 6.014, -11.385], [4.019, 2.013, -11.374], [8.023, 2.011, -11.373], [6.02, 6.014, -9.945], [2.007, 2.012, -9.948], [2.008, 6.016, -9.927], [6.02, 2.008, -9.939], [6.02, 8.021, -8.533], [2.007, 8.029, -8.531], [6.02, 4.015, -8.525], [2.006, 4.011, -8.521], [4.014, 8.025, -7.097], [8.027, 8.026, -7.098], [4.015, 4.014, -7.092], [8.026, 4.014, -7.092], [4.013, 6.021, -5.681], [4.014, 2.004, -5.683], [8.028, 6.021, -5.682], [8.027, 2.005, -5.684], [6.021, 2.007, -4.257], [6.021, 6.021, -4.257], [2.007, 2.007, -4.257], [2.007, 6.021, -4.257], [6.021, 4.014, -2.838], [6.021, 0.0, -2.838], [2.007, 4.014, -2.838], [2.007, 0.0, -2.838], [0.0, 0.0, -1.419], [0.0, 4.014, -1.419], [4.014, 0.0, -1.419], [4.014, 4.014, -1.419], [0.0, 2.007, 0.0], [0.0, 6.021, 0.0], [4.014, 2.007, 0.0], [4.014, 6.021, 0.0], [2.007, 6.021, 1.419], [2.007, 2.007, 1.419], [6.021, 6.021, 1.419], [6.021, 2.007, 1.419], [2.007, 0.0, 2.838], [2.007, 4.014, 2.838], [6.021, 0.0, 2.838], [6.021, 4.014, 2.838], [4.014, 4.014, 4.257], [4.014, 0.0, 4.257], [8.028, 4.014, 4.257], [8.028, 0.0, 4.257], [4.014, 6.02, 5.722], [4.014, 2.006, 5.65], [8.028, 6.02, 5.721], [8.028, 2.006, 5.65], [6.022, 2.009, 7.046], [2.008, 2.009, 7.045], [6.022, 6.022, 7.154], [2.008, 6.022, 7.154], [6.02, 0.049, 8.538], [2.006, 0.049, 8.538], [6.019, 3.967, 8.54], [2.005, 3.967, 8.539], [8.026, 3.428, 9.839], [4.012, 3.428, 9.839], [8.027, 0.583, 9.843], [4.013, 0.582, 9.843], [8.025, 2.009, 12.108], [4.012, 2.008, 12.108], [-0.001, 4.704, 12.148], [4.012, 4.704, 12.147], [0.002, 7.337, 12.149], [4.013, 7.337, 12.149], [6.02, 3.334, 13.5], [2.006, 3.334, 13.496], [2.007, 0.686, 13.496], [6.021, 0.686, 13.493], [6.021, 6.022, 13.503], [2.007, 6.021, 13.507], [-0.002, 4.679, 14.986], [4.017, 4.679, 14.986], [0.001, 7.373, 14.971], [4.014, 7.373, 14.97], [-0.002, 2.015, 15.033], [4.016, 2.015, 15.033], [2.008, 6.03, 16.379], [6.022, 6.029, 16.367], [2.008, 0.669, 16.399], [6.021, 0.669, 16.389], [2.008, 3.361, 16.393], [6.022, 3.36, 16.421], [-0.002, 7.366, 17.858], [4.021, 7.366, 17.858], [0.002, 2.016, 17.878], [4.016, 2.017, 17.879], [0.003, 4.697, 17.884], [4.015, 4.698, 17.884], [6.024, 0.702, 19.283], [2.01, 0.698, 19.287], [6.025, 3.355, 19.312], [2.01, 3.356, 19.273], [6.024, 6.011, 19.288], [2.009, 6.015, 19.296]]}, "structure_relaxed_in_r2scan": {"lattice_angstrom": [[8.028, 0.0, 0.0], [0.0, 8.028, 0.0], [-4.007, -2.588, 36.57]], "species": ["Al", "Al", "Al", "Al", "Al", "Al", "Al", "Al", "Al", "Al", "Al", "Al", "Al", "Al", "Al", "As", "As", "As", "As", "Al", "Al", "Al", "Al", "As", "As", "As", "As", "Al", "Al", "Al", "Al", "As", "As", "As", "As", "Al", "Al", "Al", "Al", "As", "As", "As", "As", "Al", "Al", "Al", "Al", "As", "As", "As", "As", "Al", "Al", "Al", "Al", "As", "As", "As", "As", "Al", "Al", "Al", "Al", "As", "As", "As", "As", "Al", "Al", "Al", "Al", "As", "As", "As", "As", "Al", "Al", "Al", "Al", "Al", "Al", "Al", "Al", "Al", "Al", "Al", "Al", "Al", "Al", "Al", "Al", "Al", "Al", "Al", "Al", "Al", "Al", "Al", "Al", "Al", "Al", "Al", "Al", "Al", "Al", "Al", "Al", "Al", "Al", "Al", "Al", "Al", "Al", "Al", "Al"], "cartesian_positions_angstrom": [[8.017, 1.95, -15.861], [4.012, 1.949, -15.86], [4.008, 4.645, -15.731], [-0.007, 4.645, -15.731], [-0.006, 7.262, -15.729], [4.008, 7.262, -15.728], [6.016, 0.606, -14.468], [6.015, 3.268, -14.464], [2.002, 0.571, -14.476], [2.002, 3.327, -14.465], [6.015, 5.955, -14.329], [8.028, 4.03, -12.859], [4.004, 4.03, -12.858], [8.012, 8.008, -12.843], [4.02, 8.009, -12.843], [0.016, 6.014, -11.386], [3.996, 6.015, -11.386], [4.016, 2.01, -11.374], [8.024, 2.01, -11.375], [6.02, 6.019, -9.963], [2.006, 2.005, -9.955], [2.006, 6.018, -9.928], [6.02, 2.007, -9.95], [6.02, 8.022, -8.53], [2.007, 8.03, -8.519], [6.02, 4.018, -8.53], [2.007, 4.006, -8.519], [4.016, 8.025, -7.104], [8.025, 8.025, -7.104], [4.016, 4.015, -7.104], [8.025, 4.015, -7.104], [4.014, 6.02, -5.678], [4.015, 2.006, -5.681], [8.027, 6.02, -5.678], [8.026, 2.007, -5.681], [6.021, 2.007, -4.257], [6.021, 6.021, -4.257], [2.007, 2.007, -4.257], [2.007, 6.021, -4.257], [6.021, 4.014, -2.838], [6.021, 0.0, -2.838], [2.007, 4.014, -2.838], [2.007, 0.0, -2.838], [0.0, 0.0, -1.419], [0.0, 4.014, -1.419], [4.014, 0.0, -1.419], [4.014, 4.014, -1.419], [0.0, 2.007, 0.0], [0.0, 6.021, 0.0], [4.014, 2.007, 0.0], [4.014, 6.021, 0.0], [2.007, 6.021, 1.419], [2.007, 2.007, 1.419], [6.021, 6.021, 1.419], [6.021, 2.007, 1.419], [2.007, 0.0, 2.838], [2.007, 4.014, 2.838], [6.021, 0.0, 2.838], [6.021, 4.014, 2.838], [4.014, 4.014, 4.257], [4.014, 0.0, 4.257], [8.028, 4.014, 4.257], [8.028, 0.0, 4.257], [4.012, 6.02, 5.712], [4.012, 2.006, 5.641], [8.027, 6.02, 5.712], [8.026, 2.006, 5.64], [6.019, 2.002, 7.041], [2.005, 2.006, 7.042], [6.02, 6.02, 7.148], [2.006, 6.016, 7.151], [6.018, 0.044, 8.531], [2.004, 0.045, 8.526], [6.018, 3.961, 8.517], [2.004, 3.962, 8.531], [8.018, 3.447, 9.849], [4.017, 3.447, 9.848], [8.026, 0.573, 9.848], [4.009, 0.573, 9.847], [8.032, 2.019, 12.115], [4.002, 2.019, 12.115], [0.002, 4.702, 12.16], [4.006, 4.702, 12.159], [-0.007, 7.349, 12.183], [4.015, 7.349, 12.182], [6.017, 3.339, 13.494], [2.004, 3.34, 13.475], [2.005, 0.701, 13.53], [6.018, 0.698, 13.516], [6.018, 6.023, 13.498], [2.005, 6.019, 13.514], [0.013, 4.688, 15.005], [3.996, 4.688, 15.005], [0.011, 7.381, 15.014], [3.999, 7.381, 15.014], [0.011, 2.02, 15.044], [4.0, 2.02, 15.044], [2.005, 6.033, 16.397], [6.02, 6.034, 16.365], [2.005, 0.682, 16.399], [6.019, 0.677, 16.374], [2.005, 3.37, 16.392], [6.019, 3.371, 16.368], [0.007, 7.375, 17.888], [4.005, 7.375, 17.888], [-0.002, 2.024, 17.933], [4.014, 2.023, 17.933], [-0.0, 4.7, 17.946], [4.012, 4.699, 17.946], [6.02, 0.702, 19.294], [2.007, 0.704, 19.272], [6.02, 3.36, 19.389], [2.007, 3.369, 19.284], [6.02, 6.02, 19.311], [2.006, 6.026, 19.274]]}}], "run_times": ["structure search with the learned potential PET-MAD, 6 runs (113 to 145 atoms): 351 to 713 s each on 16 vCPUs (AMD EPYC, Intel Xeon).", "r²SCAN relaxation in our DFT code, 4 runs (115 to 145 atoms): 73 to 105 s each on 16 vCPUs (AMD EPYC, Intel Xeon).", "r²SCAN single point in our DFT code (116 atoms): 283 s on 16 vCPUs (Intel Xeon).", "r²SCAN single point in our DFT code, 3 runs (115 to 145 atoms): 86 to 194 s each on 16 vCPUs (AMD EPYC, Intel Xeon)."]}